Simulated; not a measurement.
{"formula": "VNi2B4", "space_group": "Immm", "property": "electric field gradients and quadrupole couplings", "method": {"name": "r²SCAN", "program": "our DFT code", "known_error": "In our tests on 74 crystals, 83 quadrupole couplings of various elements lay typically 10% from the measured ones, and within 25% four times in five, though small ones can be far off."}, "notes": ["The gradients are for atoms at rest. Vzz is the tensor's principal value of largest size. A coupling is the size of eQVzz/h, for the isotope's tabulated quadrupole moment Q (Stone, IAEA, INDC(NDS)-0833, 2021). A site's number counts its element's sites in the structure's order.", "The gradient at Ni is less sure than the known error says. In our repeats of gradients over 0.3 × 10²¹ V/m² that passed our other checks, our DFT code's and VASP's sizes differed by over a quarter at 17 of 48 sites of Ni and 12 of 44 of Ir, against 4% of all others."], "caution": "Some of these results are doubtful; see the notes after them.", "values": {"sites": {"V": {"Vzz_1e21_V_per_m2": 1.28, "asymmetry": 0.87, "isotope": "51V", "quadrupole_coupling_size_MHz": 1.6, "highest_NQR_line_MHz": 0.316}, "Ni": {"Vzz_1e21_V_per_m2": 3.68, "asymmetry": 0.65, "isotope": "61Ni", "quadrupole_coupling_size_MHz": 14.4, "highest_NQR_line_MHz": 7.7}, "B1": {"Vzz_1e21_V_per_m2": -0.35, "asymmetry": 0.7, "Vzz_axis": "along a", "isotope": "11B", "quadrupole_coupling_size_MHz": 0.346, "highest_NQR_line_MHz": 0.187}, "B2": {"Vzz_1e21_V_per_m2": 0.46, "asymmetry": 0.75, "Vzz_axis": "along b", "isotope": "11B", "quadrupole_coupling_size_MHz": 0.45, "highest_NQR_line_MHz": 0.245}}}, "structure": {"cell": {"a": 2.964, "b": 3.007, "c": 12.364}, "sites": [["V", "2a", 0, 0, 0], ["Ni", "4j", 0.5, 0, 0.1871], ["B", "4i", 0, 0, 0.4301], ["B", "4j", 0.5, 0, 0.3564]], "relaxed_in": "r²SCAN", "starting_structure": "a guess, made by putting other elements into another crystal's structure, and relaxing or resizing it with learned potentials"}, "ground_state": {"method": "r²SCAN", "program": "our DFT code", "energy_above_hull_meV_per_atom": 0, "magnetic_order": "none"}, "notes_on_the_results": {"notes": ["By Löwdin's projections, B1's p orbital along the axis of Vzz holds 0.91 electrons, and the two across it 0.92 each on average; B2's p orbital along the axis of Vzz holds 0.91 electrons, and the two across it 0.92 each on average. These counts move charge from anions to cations, so they compare only between sites with like neighbours, and to about 0.03 electron. In our tests an imbalance of under 0.2 electron followed the gradient poorly.", "At V and Ni, a coarser mesh of k-points may change the gradient by up to a quarter, or by 0.04 × 10²¹ V/m² where it is small.", "Where the asymmetry is near 1, Vzz's sign and axis say little."]}, "run_times": {"this_property": ["Our DFT code, r²SCAN single point with electric field gradients, 2 runs (7 atoms): 11 s (3,456 k-points) and 20 s (8,000 k-points) on 16 vCPUs (AMD EPYC).", "Our DFT code, r²SCAN single point (7 atoms, 1,600 k-points): 21 s on 4 vCPUs (AMD EPYC).", "Together these used 9.7 vCPU-minutes."]}}